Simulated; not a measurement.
{"formula": "C32H36N2O4S2", "space_group": "P-1", "property": "spin–orbit splittings at the band edges", "method": {"name": "r²SCAN with spin–orbit coupling", "program": "dft", "known_error": "In our tests on 11 semiconductors with no atom heavier than tellurium, r²SCAN's split-off energies were typically 5% under the measured ones (in Carrier and Wei, arXiv:cond-mat/0403409), while its gaps are usually too narrow, and its spin splittings have had only one test against measurement (Sakano et al., arXiv:1205.3005)."}, "notes": ["The bands, and so the gap, were made self-consistent with spin–orbit coupling, with no atom moved.", "The crystal has an inversion, which with time reversal keeps every level twofold, so no band's spins are split.", "Coordinates of k are in the reciprocal axes of the conventional cell.", "The remaining notes are on the crystal's structure and ground state.", "In a crystal of molecules, the gap in r²SCAN+rVV10 was typically 35 to 45% narrower than by G₀W₀ in our tests."], "values": {"r²SCAN_gap_without_the_coupling_eV": 2.16, "r²SCAN_gap_with_the_coupling_eV": 2.16, "valence_top_at": "zone-boundary point k = (0, 0.5, 0)", "conduction_bottom_at": "zone-boundary point k = (0.5, −0.5, 0)", "valence_spin_splitting_meV": 0, "valence_spin_splitting_coefficient_α_eV_Å": 0, "conduction_spin_splitting_meV": 0, "conduction_spin_splitting_coefficient_α_eV_Å": 0}, "structure": {"cell": {"a": 8.405, "b": 9.044, "c": 10.09, "alpha": 105.46, "beta": 104.25, "gamma": 99.95}, "sites": [["C", "2i", 0.0001, 0.2597, 0.2353], ["C", "2i", 0.0208, 0.242, 0.5557], ["C", "2i", 0.0581, 0.1597, 0.6544], ["C", "2i", 0.0669, 0.9033, 0.2944], ["C", "2i", 0.0688, 0.6115, 0.8139], ["C", "2i", 0.1438, 0.7383, 0.4878], ["C", "2i", 0.1473, 0.3265, 0.3705], ["C", "2i", 0.1533, 0.3129, 0.5051], ["C", "2i", 0.1887, 0.6754, 0.9677], ["C", "2i", 0.2311, 0.8845, 0.3392], ["C", "2i", 0.268, 0.8003, 0.4353], ["C", "2i", 0.2631, 0.5486, 0.014], ["C", "2i", 0.351, 0.1805, 0.0443], ["C", "2i", 0.3675, 0.9494, 0.2857], ["C", "2i", 0.4155, 0.4552, 0.4873], ["C", "2i", 0.4466, 0.1234, 0.1597], ["H", "2i", 0.0378, 0.4829, 0.1944], ["H", "2i", 0.0382, 0.9672, 0.2187], ["H", "2i", 0.0444, 0.1917, 0.1507], ["H", "2i", 0.101, 0.8229, 0.7506], ["H", "2i", 0.1339, 0.5568, 0.7401], ["H", "2i", 0.1193, 0.724, 0.0406], ["H", "2i", 0.1718, 0.6687, 0.559], ["H", "2i", 0.1848, 0.1424, 0.6877], ["H", "2i", 0.1615, 0.4469, 0], ["H", "2i", 0.2522, 0.082, 0.9606], ["H", "2i", 0.293, 0.2717, 0.0913], ["H", "2i", 0.2906, 0.7756, 0.9779], ["H", "2i", 0.3413, 0.5928, 0.1272], ["H", "2i", 0.3413, 0.5049, 0.948], ["H", "2i", 0.3947, 0.7835, 0.4668], ["H", "2i", 0.4367, 0.2311, 0.993], ["H", "2i", 0.511, 0.0346, 0.119], ["H", "2i", 0.4586, 0.7786, 0.7522], ["O", "2i", 0.3243, 0.0534, 0.2186], ["O", "2i", 0.5022, 0.9141, 0.2999], ["N", "2i", 0.2955, 0.4068, 0.3628], ["S", "2i", 0.3557, 0.4029, 0.6239]], "relaxed_in": "r²SCAN+rVV10", "starting_structure": "a measured one from the Crystallography Open Database"}, "ground_state": {"method": "r²SCAN+rVV10", "program": "dft", "energy_above_hull_meV_per_atom": 149, "magnetic_order": "none"}, "notes_on_the_results": {"notes": ["Without the coupling, neither edge is a threefold level that lies clear of the other bands, so no split-off energy is given.", "The remaining notes are on the crystal's structure and ground state.", "Its volume ends 8% smaller than in the measured structure from which it began. The calculation leaves out thermal and zero-point expansion."]}, "run_times": {"this_property": ["r²SCAN single point, 2 runs (76 atoms): 7 s (18 k-points) and 35 s (80 k-points) on 16 vCPUs (AMD EPYC).", "r²SCAN single point with band energies, 2 runs (76 atoms, 18 k-points): 16 s (bands at 51 k-points) and 21 s (bands at 77 k-points) on 16 vCPUs (AMD EPYC).", "r²SCAN+SOC single point with band energies (76 atoms, 18 k-points, with a search for the band edges over many further k-points): 24 s on 16 vCPUs (AMD EPYC).", "Together these used 27 vCPU-minutes."]}}